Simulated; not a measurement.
{"formula": "La2MgHfO6", "space_group": "R-3", "property": "refractive index and optical absorption", "method": {"name": "r²SCAN by independent particles, moved to HSE06's gap, without excitons, local fields, phonons or spin–orbit coupling", "program": "dft", "known_error": "In our tests on 54 crystals with direct gaps over 1.2 eV, it missed the refractive index measured below the gap by 3% on average, while Abbe numbers were about a quarter too high, and absorption near the edge was often only half the measured."}, "notes": ["r²SCAN misplaces the f levels of La, so the transitions from or to them are unreliable.", "The onsets share the error of HSE06's gap. In our tests on 19 crystals other than halides to which it gave over 6 eV, HSE06 missed the measured gap, mostly an edge of absorption, by 0.65 eV on average, and was usually too narrow.", "Coordinates of k are in the reciprocal axes of the conventional cell.", "The remaining notes are on the crystal's structure and ground state.", "The gap in r²SCAN is typically 20 to 30% too narrow, by our tests."], "values": {"refractive_index_at_long_wavelengths": 2.01, "electronic_permittivity": 4.05, "refractive_index_at_589_nm": 2.04, "refractive_index_at_589_nm_by_polarisation": {"across c": 2.07, "along c": 1.99}, "birefringence_at_long_wavelengths": 0.076, "birefringence_at_589_nm": 0.079, "abbe_number": 45, "onset_of_direct_absorption_at_1_per_μm_eV": 6.36, "onset_above_band_gap_eV": 0.09, "onset_of_direct_absorption_at_10_per_μm_eV": 6.6, "direct_absorption_at_589_nm_per_μm": 0, "efficiency_of_an_ideal_solar_cell_0.5_μm_thick_by_direct_absorption_percent": 0.0}, "structure": {"cell": {"a": 5.732, "c": 13.78}, "sites": [["La", "6c", 0, 0, 0.2481], ["Mg", "3a", 0, 0, 0], ["Hf", "3b", 0, 0, 0.5], ["O", "18f", 0.0008, 0.4145, 0.2498]], "relaxed_in": "r²SCAN", "starting_structure": "a calculated one from the Alexandria database"}, "ground_state": {"method": "r²SCAN", "program": "dft", "energy_above_hull_meV_per_atom": 18, "magnetic_order": "none"}, "notes_on_the_results": {"notes": ["Every transition is moved up by 1.34 eV, which makes the least direct gap 6.34 eV, as in HSE06. The band gap in HSE06 is 6.27 eV, and without phonons nothing is absorbed between the two.", "The transition across r²SCAN's least direct gap, at the zone-boundary point k = (0.5, 0, 0.5), is weak: its Kane energy 2|p|²/m is 0.15 eV, as a mean over polarisations (0.09 across c and 0.27 along c). The first transition at that point whose mean Kane energy is 1 eV or more lies 0.73 eV higher.", "The polarisations' onsets lie close together: their spread, from where one reaches 1 per μm to where all do, is 0.05 eV.", "Up to 13 eV, the mean ε₂, smoothed by 0.1 eV, has peaks of 4.9 at 7.2 eV and 7.0 at 8.8 eV.", "The remaining notes are on the crystal's structure and ground state.", "The crystal lies 18 meV per atom above another structure of this formula, one from Alexandria in space group P2_1/c."]}, "run_times": {"this_property": ["HSE06 single point with band energies (10 atoms, 50 k-points, bands at 3 k-points): 14 s on 16 vCPUs (AMD EPYC).", "r²SCAN single point with independent-particle optics (10 atoms, 5×5×5 k-mesh, 106 bands, k·p interpolation between the k-points): 40 s on 4 vCPUs (AMD EPYC).", "r²SCAN single point with independent-particle optics (10 atoms, 5×5×5 k-mesh, 1 k-point for the optics, 48 empty bands): 10 s on 4 vCPUs (AMD EPYC).", "Together these used 7.1 vCPU-minutes."]}}